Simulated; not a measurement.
{"formula": "C18H18N4O4", "space_group": "P-1", "property": "relaxed structure and formation energy", "method": {"name": "r²SCAN+rVV10", "program": "dft", "known_error": "On molecular and organic crystals with hydrogen in our tests, none with a Hubbard U, it put 14 formation energies 0.1 eV per atom below their measured enthalpies, and made volumes 5% too small, on average. Its competing phases and elements may have used any of our builds. Put on one zero, their energies agreed within 0.13 meV per atom in nine of ten, but about one magnetic run in fifty ended in another state."}, "notes": ["The hull is built from a list of measured and predicted phases of these elements, in the same method. Most of those were relaxed by a learned potential and then loosely by DFT, which in a few left the potential's cell as it was.", "The formation energy leaves out zero-point energy, which matters with so much hydrogen.", "The cohesive energy is relative to free atoms, and not to free molecules.", "An organic compound can lie far above the hull and still keep, since its bonds change only over high barriers.", "The groups are judged by their atoms' distances, and leave out bonds to metals.", "A label such as C1 counts that element's sites, in the structure's order.", "The formation energy is relative to graphite, H₂ molecules, O₂ molecules and N₂ molecules.", "Our list of phases has no other structure of this formula, so none was compared.", "In a crystal of molecules, the gap in r²SCAN+rVV10 was typically 35 to 45% narrower than by G₀W₀ in our tests."], "values": {"formation_energy_eV_per_atom": -0.057, "energy_above_hull_meV_per_atom": 356, "cohesive_energy_eV_per_atom": 4.86, "band_gap_eV": 2.43, "gap_is_direct": true, "least_direct_gap_eV": 2.43, "density_g_per_cm3": 1.49, "volume_Å3_per_atom": 8.97, "magnetic_order": "none", "covalent_groups_of_non_metals_per_formula_unit": {"C18H18N4O4": 1}, "dimensions_of_bonding": 0, "is_polar": false, "nearest_neighbours_Å": {"C–H": 1.08, "O–N": 1.23, "C–N": 1.27, "C–C": 1.38}, "neighbours": {"C1": "2 H at 1.09 Å (107° apart) and 2 C at 1.52 and 1.53 Å (C–C–C 112°)", "C2": "2 H at 1.10 Å (108° apart), 1 N at 1.45 Å and 1 C at 1.53 Å (N–C–C 111°)", "C3, C4, C5 and C8": "1 H at 1.08 Å and 2 C at 1.38 to 1.40 Å (C–C–C 118 to 121°)", "C6": "1 H at 1.10 Å, 1 N at 1.27 Å and 1 C at 1.46 Å (N–C–C 123°)", "C7": "2 C at 1.39 Å and 1 N at 1.46 Å", "C9": "3 C (2 at 1.40 and 1 at 1.46 Å)", "H1, H2, H3, H4, H5, H6, H7, H8 and H9": "1 C at 1.08 to 1.10 Å", "O1 and O2": "1 N at 1.23 Å", "N1": "2 C at 1.27 and 1.45 Å (117° apart)", "N2": "2 O at 1.23 Å (123° apart) and 1 C at 1.46 Å"}, "lowest_mixture_of_other_formulas": [{"formula": "NH3·H2O", "space_group": "Pbca", "share_of_atoms": 0.477, "formation_energy_eV_per_atom": -0.675}, {"formula": "C", "share_of_atoms": 0.398}, {"formula": "NH4CH2O2N", "space_group": "Ibam", "share_of_atoms": 0.125, "formation_energy_eV_per_atom": -0.731, "structure_is_from": "the Materials Project"}], "energy_above_that_mixture_meV_per_atom": 356}, "measured": ["Measured at 120 K: a = 7.116 Å, b = 7.189 Å, c = 9.170 Å, α = 83.21°, β = 78.92° and γ = 64.81° (Glidewell et al., Acta Crystallographica C, 2006; COD 2014384). The relaxed volume is 5.1% smaller. In the measured cell, the relaxed fractional coordinates put every atom but H within 0.06 Å of its measured place, and every H within 0.21 Å. A measured place of H is often rough, above all where it was found with X-rays, which hardly see H and put it too near the atom that it is bonded to.", "Measured: volume 9.46 Å³/atom (120 K, diffraction).", "Measured: volume 9.10 Å³/atom (150 K, diffraction)."], "structure": {"cell": {"a": 7.005, "b": 7.006, "c": 9.128, "alpha": 83.27, "beta": 78.32, "gamma": 64.23}, "sites": [["C", "2i", 0.0342, 0.0909, 0.4863], ["C", "2i", 0.1452, 0.7013, 0.5574], ["C", "2i", 0.251, 0.2961, 0.0552], ["C", "2i", 0.3175, 0.7744, 0.9748], ["C", "2i", 0.3343, 0.3028, 0.1785], ["C", "2i", 0.3764, 0.718, 0.6993], ["C", "2i", 0.3868, 0.254, 0.9177], ["C", "2i", 0.3981, 0.7815, 0.0993], ["C", "2i", 0.451, 0.7316, 0.8347], ["H", "2i", 0.0799, 0.1179, 0.587], ["H", "2i", 0.0933, 0.5728, 0.5672], ["H", "2i", 0.0854, 0.3207, 0.0669], ["H", "2i", 0.1766, 0.05, 0.3988], ["H", "2i", 0.151, 0.8013, 0.9854], ["H", "2i", 0.2311, 0.3371, 0.2869], ["H", "2i", 0.2877, 0.6612, 0.4688], ["H", "2i", 0.2968, 0.815, 0.2082], ["H", "2i", 0.4895, 0.707, 0.5945], ["O", "2i", 0.1111, 0.2754, 0.8051], ["O", "2i", 0.4229, 0.2009, 0.6667], ["N", "2i", 0.1955, 0.7155, 0.7011], ["N", "2i", 0.3012, 0.2431, 0.7877]], "relaxed_in": "r²SCAN+rVV10", "before_relaxation": {"source": "a measured one from the Crystallography Open Database", "space_group": "P-1", "cell": {"a": 7.116, "b": 7.189, "c": 9.17, "alpha": 83.21, "beta": 78.92, "gamma": 64.81}, "sites": [["C", "2i", 0.0355, 0.0879, 0.4854], ["C", "2i", 0.1382, 0.709, 0.5585], ["C", "2i", 0.2557, 0.2942, 0.0557], ["C", "2i", 0.3217, 0.7722, 0.9733], ["C", "2i", 0.3398, 0.3011, 0.1785], ["C", "2i", 0.3725, 0.7181, 0.6996], ["C", "2i", 0.3869, 0.2542, 0.9201], ["C", "2i", 0.4031, 0.7794, 0.0972], ["C", "2i", 0.4506, 0.7313, 0.8344], ["H", "2i", 0.0808, 0.1064, 0.5762], ["H", "2i", 0.0904, 0.5971, 0.5647], ["H", "2i", 0.1127, 0.3162, 0.0645], ["H", "2i", 0.1581, 0.0508, 0.4048], ["H", "2i", 0.1783, 0.7952, 0.9826], ["H", "2i", 0.2528, 0.3284, 0.273], ["H", "2i", 0.2646, 0.6755, 0.4813], ["H", "2i", 0.317, 0.8066, 0.192], ["H", "2i", 0.4618, 0.7063, 0.6064], ["O", "2i", 0.1132, 0.2777, 0.8058], ["O", "2i", 0.417, 0.2079, 0.6691], ["N", "2i", 0.1923, 0.7219, 0.7021], ["N", "2i", 0.2997, 0.2459, 0.7891]]}}, "notes_on_the_results": {"notes": ["DFT reaches this structure both by itself and after a learned potential has taken the relaxation's first steps. No distortion of lower symmetry was looked for, except any that an order of spins or orbitals brings, so the crystal may be unstable against one.", "Its volume ends 5% smaller than in the measured structure from which it began. The calculation leaves out thermal and zero-point expansion.", "The strongest bonds, judged by their lengths, form separate C₁₈H₁₈O₄N₄ groups, and the shortest contact between those is H–H at 2.25 Å. Between atoms other than H it is N–N at 3.10 Å.", "No moments survive from a start with parallel spins.", "The band gap is direct, at the zone-boundary point k = (0.5, 0.5, 0.5). The valence bands are as high at the zone-boundary point k = (0, 0, 0.5), to within 0.01 eV. Here k is in the reciprocal axes of the conventional cell."]}, "run_times": {"relaxation_and_ground_state": ["The learned potential PET-MAD, first guess at the structure, which DFT may not use (44 atoms): 23 s on 4 vCPUs (AMD EPYC).", "r²SCAN+rVV10 single point, 2 runs (44 atoms, 24 k-points, spin-polarised): 7 to 14 s each on 16 vCPUs.", "r²SCAN+rVV10 relaxation, 5 runs (44 atoms): from 11 s (18 k-points, 6 steps) to 48 s (18 k-points, 13 steps) on 16 vCPUs (Intel Xeon), summing to 2.0 min.", "r²SCAN+rVV10 single point with band energies, 2 runs (44 atoms, 32 k-points): 14 s (bands at 37 k-points) and 19 s (bands at 105 k-points) on 16 vCPUs (Intel Xeon).", "Together these used 48 vCPU-minutes."]}}